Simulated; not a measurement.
{"formula": "BiHfSe", "space_group": "P3m1", "property": "Bader charges", "method": {"name": "r²SCAN+rVV10, with Bader's analysis of the density", "program": "our DFT code", "known_error": "In our tests on over 100 crystals, our DFT code's and VASP's mean charges of an element differed by 0.01 e in the median, and by about 0.3 e at most, in perchlorates, where our DFT code's match a calculation with all the electrons."}, "notes": ["A Bader charge is not an oxidation state: in a salt it's usually smaller, and in an alloy it also counts how the atoms share the space.", "Our own script averages the atoms' charges, and gives any maximum of the density on a bond between two like atoms of a non-metal or metalloid to those atoms.", "Electrons between the atoms, as in an electride, count as an atom's unless the density has a maximum there.", "The values leave out spin–orbit coupling."], "structure": {"cell": {"a": 3.615, "c": 7.127}, "sites": [["Bi", "1a", 0, 0, 0], ["Hf", "1b", "1/3", "2/3", 0.3225], ["Se", "1c", "2/3", "1/3", 0.5423]], "relaxed_in": "r²SCAN+rVV10", "starting_structure": "a calculated one from the Alexandria database"}, "values": {"mean_charges_e": {"Bi": -0.54, "Hf": 1.62, "Se": -1.08}, "mean_basin_volumes_Å3": {"Bi": 35.8, "Hf": 15.4, "Se": 29.4}}, "ground_state": {"method": "r²SCAN+rVV10", "program": "our DFT code", "energy_above_hull_meV_per_atom": 97, "magnetic_order": "none"}, "run_times": {"this_property": ["Our DFT code, r²SCAN+rVV10 single point with Bader charges (3 atoms, 3,087 k-points): 51 s on 4 vCPUs (Intel Xeon)."]}}